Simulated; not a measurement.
{"formula": "Mg2Ni2AgZn5", "space_group": "P4/mbm", "property": "Bader charges", "method": {"name": "r²SCAN, with Bader's analysis of the density", "program": "our DFT code", "known_error": "In our tests on over 100 crystals, our DFT code's and VASP's mean charges of an element differed by 0.01 e in the median, and by about 0.3 e at most, in perchlorates, where our DFT code's match a calculation with all the electrons."}, "notes": ["A Bader charge is not an oxidation state: in a salt it's usually smaller, and in an alloy it also counts how the atoms share the space.", "Our own script averages the atoms' charges, and gives any maximum of the density on a bond between two like atoms of a non-metal or metalloid to those atoms.", "Electrons between the atoms, as in an electride, count as an atom's unless the density has a maximum there."], "values": {"mean_charges_e": {"Mg": 1.57, "Ni": -0.96, "Ag": -0.4, "Zn": -0.17}, "mean_basin_volumes_Å3": {"Mg": 6.1, "Ni": 17.1, "Ag": 20.0, "Zn": 16.2}}, "structure": {"cell": {"a": 8.725, "c": 3.876}, "sites": [["Mg", "4g", 0.1747, 0.6747, 0], ["Ni", "4g", 0.3823, 0.8823, 0], ["Ag", "2a", 0, 0, 0], ["Zn", "2c", 0, 0.5, 0.5], ["Zn", "8j", 0.0735, 0.2084, 0.5]], "relaxed_in": "r²SCAN", "starting_structure": "a calculated one from the Alexandria database"}, "ground_state": {"method": "r²SCAN", "program": "our DFT code", "energy_above_hull_meV_per_atom": 72, "magnetic_order": "none"}, "run_times": {"this_property": ["Our DFT code, r²SCAN single point with Bader charges (20 atoms, 288 k-points): 15 s on 16 vCPUs (AMD EPYC)."]}}